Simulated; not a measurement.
{"formula": "CaFeSbO5", "space_group": "C2/c", "property": "orbital make-up of the electronic states", "method": {"name": "r²SCAN+U (U = 2.5 eV on Fe), with Löwdin's projections of the states", "program": "our DFT code", "known_error": "In our tests on eleven compounds of Cr to Ni, VASP's U, which acts on other orbitals than our DFT code's, gave the d states 1 to 9 points more of the valence edge, in one made the lowest empty state another band's, and moved the d states' centre up by up to 0.4 eV and the anion's p down by up to 0.6 in the five where those were compared, while another choice of orbitals often changes a share by 10 to 60% of itself."}, "notes": ["Our DFT code projects the states on free atoms' orbitals, made orthogonal by Löwdin's method, and our own script averages over energy, so counts and shares are approximate.", "A shell's centre is the mean energy of the middle 80% of its filled states, over all its element's atoms, and its marks are the means around their 10% and 90% points. Its count includes its share of the bonds, so a formally empty shell has one too.", "What a shell has below the lowest energy that is counted, as in the 2s bands of N, O and F, is left out, so its count can be short.", "Energies are from the valence-band top, and states are counted down to −12 eV, or −17 for Sb 5s. A shell may have gaps between its marks, so its centre is a mean and needn't be a level. Weight in a distant band can pull a mark far out, and the centre too.", "The U lowers the filled states of the shell that it acts on and raises the empty ones, so these figures depend on its size.", "The shares of the highest filled and the lowest empty state are means over any states that are degenerate with them. Those within 0.3 eV can differ, since a flatter band nearby can outweigh that state.", "The rest of the states lies in shells that aren't named, such as most elements' outer s, or in no orbital, as between the atoms. Most metals' empty p shells aren't projected on, so their neighbours' counts and shares take in part of that weight.", "The empty d shell of Ca is projected on for the shares, and not for the counts.", "The d shell of Ca is wide enough to take in part of the neighbours' states, so its weight in the filled states can be too high.", "These states are calculated without spin–orbit coupling, which would split Sb 5p.", "The remaining notes are on the crystal's structure and ground state.", "In our tests on oxides, the gap in r²SCAN with a U missed measured ones by 0.5 eV on average, and was about as often too wide as too narrow.", "r²SCAN+U can choose the wrong magnetic order, or give one to a crystal that really has none."], "structure": {"cell": {"a": 6.744, "b": 9.213, "c": 7.348, "beta": 113.82}, "sites": [["Ca", "4e", 0, 0.3315, 0.25], ["Fe", "4e", 0, 0.6838, 0.25], ["Sb", "4a", 0, 0, 0], ["O", "4e", 0, 0.078, 0.25], ["O", "8f", 0.106, 0.1984, 0.6019], ["O", "8f", 0.1929, 0.4495, 0.9229]], "relaxed_in": "r²SCAN+U (U = 2.5 eV on Fe)", "starting_structure": "a calculated one from the Alexandria database"}, "values": {"filled_shells": {"Fe 3d": {"electrons_per_atom": 5.7, "centre_eV": -4.98, "lower_mark_eV": -6.5, "upper_mark_eV": -1.2}, "Sb 5s": {"electrons_per_atom": 0.6, "centre_eV": -8.12, "lower_mark_eV": -8.9, "upper_mark_eV": -5.2}, "Sb 5p": {"electrons_per_atom": 1.0, "centre_eV": -4.75, "lower_mark_eV": -6.6, "upper_mark_eV": -2.8}, "O 2p": {"electrons_per_atom": 5.2, "centre_eV": -2.36, "lower_mark_eV": -5.6, "upper_mark_eV": -0.7}}, "shares_within_0.3_eV_of_the_valence_band_top_percent": {"O 2p": 85, "Fe 3d": 12, "Ca 3d": 1, "the rest": 2}, "shares_within_0.3_eV_of_the_conduction_band_bottom_percent": {"Fe 3d": 81, "O 2p": 10, "Sb 5s": 4, "Ca 3d": 1, "Sb 5p": 1, "the rest": 3}, "shares_of_the_highest_filled_state_percent": {"O 2p": 88, "Fe 3d": 11, "the rest": 1}, "shares_of_the_lowest_empty_state_percent": {"Fe 3d": 61, "Sb 5s": 11, "O 2p": 11, "Ca 3d": 2, "the rest": 15}}, "ground_state": {"method": "r²SCAN+U", "program": "our DFT code", "energy_above_hull_meV_per_atom": 42, "magnetic_order": "antiferromagnetic"}, "run_times": {"this_property": ["Our DFT code, r²SCAN+U single point with density of states, 2 runs (32 atoms, 48 k-points, 486-point k-mesh for the density of states, spin-polarised): 3.9 to 7.3 min each on 16 vCPUs.", "Of these, the runs added for the analysis of the shells (methods run: r²SCAN+U) used 62 vCPU-minutes.", "Of these, the runs added for the analysis of the band edges (methods run: r²SCAN+U) used 1.9 vCPU-hours.", "A calculation may also rest on runs that weren't added for it."]}}